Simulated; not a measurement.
{"formula": "Mg2RhPt", "space_group": "Fm-3m", "property": "surface energy and work function", "of": {"face": "(1 1 1)", "terminations": ["Rh, with Mg at 0.90 Å beneath it as cut", "Mg, with Pt at 0.90 Å beneath it as cut"]}, "method": {"name": "r²SCAN on a slab", "program": "dft", "known_error": "In our r²SCAN tests, work functions were 0.2 eV too low on average and up to 0.7 (37 faces of 16 crystals), and five elements' mean surface energies within 21% of measurement; compounds' are untested."}, "notes": ["The surface stress is rough: in our test on one face of a metal, it went from 0.8 to 1.9 N/m with the mesh and the thickness.", "The cut breaks 24.0 Mg–Rh (2.69 Å), 18.0 Mg–Mg (3.11 Å), 18.0 Rh–Pt (3.11 Å) and 12.0 Mg–Pt (2.69 Å) bonds per nm², for the two new faces together.", "The slab's two sides differ, so its energy and stress are their means, and any pair of numbers is in the order of the terminations.", "The slab is bare and stoichiometric. A learned potential (PET-OMat) chose its cut and starting positions, from which r²SCAN relaxed it, with its middle held. A reconstruction may have been missed, and no other thickness was tried.", "The values leave out spin–orbit coupling."], "structure": {"cell": {"a": 6.21}, "sites": [["Mg", "8c", 0.25, 0.25, 0.25], ["Rh", "4a", 0, 0, 0], ["Pt", "4b", 0.5, 0.5, 0.5]], "relaxed_in": "r²SCAN", "starting_structure": "a calculated one from the Open Quantum Materials Database", "slab": {"atoms": 16, "thickness_A": 14.3, "surface_cell": {"a": 4.39, "b": 4.39, "gamma": 120.0}}}, "values": {"mean_surface_energy_J_per_m2": 2.08, "work_function_eV": [4.41, 3.37], "mean_tensile_surface_stress_averaged_over_directions_N_per_m": 0.9, "outer_atoms_move_out_from_slab_middle_A": [{"Rh": -0.21}, {"Mg": -0.03}]}, "ground_state": {"method": "r²SCAN", "program": "dft", "energy_above_hull_meV_per_atom": 0, "magnetic_order": "none"}, "notes_on_the_results": {"notes": ["Another cut of this face gives 1.99 J/m².", "Another cut of this face gives 2.0 J/m²."]}, "run_times": {"this_property": ["The learned potential PET-OMat, first guess at the structure, which DFT may not use (4 atoms): 10 s on 4 vCPUs (AMD EPYC).", "The learned potential PET-OMat, screening and relaxations of candidate slabs, 3 runs (at most 112 atoms): from 24 s (1 face) to 55 s (8 faces) on 16 vCPUs, summing to 1.7 min.", "r²SCAN relaxation in a fixed cell, 6 runs (cell with vacuum): from 21 s (20 atoms, 81 k-points, 4 steps) to 63 s (40 atoms, 36 k-points, 4 steps) on 16 vCPUs (Intel Xeon), summing to 3.8 min.", "r²SCAN single point, 6 runs: from 22 s (8 atoms, 1,976 k-points) to 97 s (40 atoms, 81 k-points, cell with vacuum) on 16 vCPUs, summing to 5.8 min.", "r²SCAN single point, 5 runs: from 45 s (4 atoms, 3,211 k-points) to 87 s (4 atoms, 3,510 k-points) on 4 vCPUs (Intel Xeon), summing to 5.4 min.", "Together these used 3.4 vCPU-hours.", "These runs were for 6 cuts of its faces together."]}}